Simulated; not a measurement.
{"formula": "Ca11AlBi9", "space_group": "Iba2", "property": "electric field gradients and quadrupole couplings", "method": {"name": "r²SCAN+rVV10", "program": "dft", "known_error": "In our tests on 74 crystals, 83 quadrupole couplings of various elements lay typically 10% from the measured ones, and within 25% four times in five, though small ones can be far off."}, "notes": ["The gradients are for atoms at rest. Vzz is the tensor's principal value of largest size. A coupling is the size of eQVzz/h, for the isotope's tabulated quadrupole moment Q (Stone, IAEA, INDC(NDS)-0833, 2021, and for Bi arXiv:2503.19488). A site's number counts its element's sites in the structure's order. The gradients are calculated with harder PAW data than usual, which can change the gradients at elements other than Bi by about a tenth.", "Spin–orbit coupling is left out, which can move the gradients at and beside Bi. In our tests it moved some heavy elements' by next to nothing, and Bi's in Bi₂Se₃ by over half.", "The remaining notes are on the crystal's structure and ground state.", "The ground state's band edges weren't searched for again with spin–orbit coupling, so its gap with that may be too wide. The ground state's two gaps alone don't show whether spin–orbit coupling has inverted the bands.", "Without spin–orbit coupling, the gap in r²SCAN+rVV10 of a compound of Pb, Bi or Po can be far wider than the real one, as it is in PbTe and Bi₂Te₃.", "With spin–orbit coupling a gap in r²SCAN+rVV10 is usually too narrow, unless the bands are inverted, so it needn't be nearer the real one than the gap without."], "caution": "Some of these results are doubtful; see the notes after them.", "values": {"sites": {"Ca1": {"Vzz_1e21_V_per_m2": -3.98, "asymmetry": 0.03, "isotope": "43Ca", "quadrupole_coupling_size_MHz": 3.92, "highest_NQR_line_MHz": 0.84}, "Ca2": {"Vzz_1e21_V_per_m2": 2.06, "asymmetry": 0.61, "isotope": "43Ca", "quadrupole_coupling_size_MHz": 2.03, "highest_NQR_line_MHz": 0.418}, "Ca3": {"Vzz_1e21_V_per_m2": -2.56, "asymmetry": 0.31, "isotope": "43Ca", "quadrupole_coupling_size_MHz": 2.52, "highest_NQR_line_MHz": 0.535}, "Ca4": {"Vzz_1e21_V_per_m2": -2.74, "asymmetry": 0.04, "isotope": "43Ca", "quadrupole_coupling_size_MHz": 2.7, "highest_NQR_line_MHz": 0.578}, "Ca5": {"Vzz_1e21_V_per_m2": -2.44, "asymmetry": 0.67, "isotope": "43Ca", "quadrupole_coupling_size_MHz": 2.41, "highest_NQR_line_MHz": 0.491}, "Ca6": {"Vzz_1e21_V_per_m2": -2.88, "asymmetry": 0.57, "isotope": "43Ca", "quadrupole_coupling_size_MHz": 2.84, "highest_NQR_line_MHz": 0.587}, "Al": {"Vzz_1e21_V_per_m2": 1.2, "asymmetry": 0.98, "isotope": "27Al", "quadrupole_coupling_size_MHz": 4.27, "highest_NQR_line_MHz": 1.13}, "Bi1": {"Vzz_1e21_V_per_m2": 24.2, "asymmetry": 0.01, "Vzz_axis": "at 80° to its shortest bond (to Ca)", "isotope": "209Bi", "quadrupole_coupling_size_MHz": 247, "highest_NQR_line_MHz": 41.2}, "Bi2": {"Vzz_1e21_V_per_m2": 76.1, "asymmetry": 0.6, "Vzz_axis": "towards a neighbouring Bi", "isotope": "209Bi", "quadrupole_coupling_size_MHz": 777, "highest_NQR_line_MHz": 126}, "Bi3": {"Vzz_1e21_V_per_m2": 24.4, "asymmetry": 0.65, "Vzz_axis": "at 15° to its shortest bond (to Al)", "isotope": "209Bi", "quadrupole_coupling_size_MHz": 249, "highest_NQR_line_MHz": 40.1}, "Bi4": {"Vzz_1e21_V_per_m2": 49.3, "asymmetry": 0.41, "Vzz_axis": "towards a neighbouring Al", "isotope": "209Bi", "quadrupole_coupling_size_MHz": 503, "highest_NQR_line_MHz": 82.7}, "Bi5": {"Vzz_1e21_V_per_m2": 20.2, "asymmetry": 0.87, "Vzz_axis": "at 84° to its shortest bond (to Ca)", "isotope": "209Bi", "quadrupole_coupling_size_MHz": 206, "highest_NQR_line_MHz": 32.1}}}, "structure": {"cell": {"a": 11.984, "b": 12.677, "c": 17.09}, "sites": [["Ca", "4a", 0, 0, 0], ["Ca", "8c", 0.0724, 0.2765, 0.02], ["Ca", "8c", 0.0912, 0.2717, 0.3403], ["Ca", "8c", 0.1593, 0.1734, 0.681], ["Ca", "8c", 0.1812, 0.4479, 0.5535], ["Ca", "8c", 0.1816, 0.4432, 0.8069], ["Al", "4a", 0, 0, 0.2843], ["Bi", "4b", 0, 0.5, 0.4289], ["Bi", "8c", 0.0378, 0.386, 0.1829], ["Bi", "8c", 0.1317, 0.1143, 0.177], ["Bi", "8c", 0.1458, 0.1369, 0.8682], ["Bi", "8c", 0.1766, 0.178, 0.4993]], "relaxed_in": "r²SCAN+rVV10", "starting_structure": "a guess, made by putting other elements into another crystal's structure, and relaxing or resizing it with learned potentials"}, "ground_state": {"method": "r²SCAN+rVV10", "program": "dft", "energy_above_hull_meV_per_atom": 0, "magnetic_order": "none"}, "notes_on_the_results": {"notes": ["By Löwdin's projections, Bi2's p orbital along the axis of Vzz holds 1.01 electrons, and the two across it 1.45 each on average; Bi3's p orbital along the axis of Vzz holds 1.20 electrons, and the two across it 1.40 each on average; Bi4's p orbital along the axis of Vzz holds 1.11 electrons, and the two across it 1.43 each on average. These counts move charge from anions to cations, so they compare only between sites with like neighbours, and to about 0.03 electron. In our tests such counts followed large changes of a gradient, but not always those of about 10%.", "Where the asymmetry is near 1, Vzz's sign and axis say little."]}, "run_times": {"this_property": ["r²SCAN+rVV10 single point with electric field gradients (42 atoms, 45 k-points, 800 eV cutoff): 6.5 min on 16 vCPUs (Intel Xeon).", "r²SCAN+rVV10 single point (42 atoms, 45 k-points): 1.9 min on 16 vCPUs (Intel Xeon).", "Together these used 2.2 vCPU-hours."]}}